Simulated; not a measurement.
{"formula": "K3O(NO2)", "space_group": "I4cm", "property": "Bader charges", "method": {"name": "r²SCAN, with Bader's analysis of the density", "program": "our DFT code", "known_error": "In our tests on over 100 crystals, our DFT code's and VASP's mean charges of an element differed by 0.01 e in the median, and by about 0.3 e at most, in perchlorates, where our DFT code's match a calculation with all the electrons."}, "notes": ["Sites are numbered by element in the order of the structure's list, and are given only where an element's atoms differ by 0.05 e or more.", "A Bader charge is not an oxidation state: in a salt it's usually smaller, and in an alloy it also counts how the atoms share the space.", "Our own script averages the atoms' charges, and gives any maximum of the density on a bond between two like atoms of a non-metal or metalloid to those atoms."], "caution": "The crystal's structure or ground state is in some doubt; see the notes after the results.", "structure": {"cell": {"a": 7.157, "c": 10.37}, "sites": [["K", "4a", 0, 0, 0], ["K", "8c", 0.1868, 0.6868, 0.2603], ["N", "4b", 0.5, 0, 0.0314], ["O", "4a", 0, 0, 0.2462], ["O", "8c", 0.1054, 0.6054, 0.9657]], "relaxed_in": "r²SCAN", "starting_structure": "a measured one from the Crystallography Open Database"}, "values": {"mean_charges_e": {"K": 0.82, "N": 0.41, "O": -0.95}, "charges_of_unlike_sites_e": {"O1": -1.47, "O2": -0.69}, "mean_basin_volumes_Å3": {"K": 21.1, "N": 14.0, "O": 18.5}}, "ground_state": {"method": "r²SCAN", "program": "our DFT code", "energy_above_hull_meV_per_atom": 22, "magnetic_order": "none"}, "notes_on_the_results": {"notes": ["The remaining notes are on the crystal's structure and ground state.", "In r²SCAN, a gap as narrow as this crystal's is often half the real one, or less."]}, "run_times": {"this_property": ["Our DFT code, r²SCAN single point with Bader charges (14 atoms, 144 k-points): 18 s on 4 vCPUs (AMD EPYC)."]}}